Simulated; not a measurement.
{"formula": "Cu4Au3Zn4", "space_group": "Immm", "property": "electric field gradients and quadrupole couplings", "method": {"name": "r²SCAN", "program": "dft", "known_error": "These runs use's own PAW data, which differ from the ground state's."}, "notes": ["The gradients are for atoms at rest. Vzz is the tensor's principal value of largest size. A coupling is the size of eQVzz/h, for the isotope's tabulated quadrupole moment Q (Stone, IAEA, INDC(NDS)-0833, 2021). A site's number counts its element's sites in the structure's order.", "Spin–orbit coupling is left out, which can move the gradients at and beside Au. In our tests it moved some heavy elements' by next to nothing, and Bi's in Bi₂Se₃ by over half."], "caution": "Some of these results are doubtful; see the notes after them.", "values": {"sites": {"Cu1": {"Vzz_1e21_V_per_m2": null}, "Cu2": {"Vzz_1e21_V_per_m2": null}, "Au1": {"Vzz_1e21_V_per_m2": -16.1, "asymmetry": 0.31, "Vzz_axis": "along a (towards a neighbouring Au)", "isotope": "197Au", "quadrupole_coupling_size_MHz": 213, "highest_NQR_line_MHz": 108}, "Au2": {"Vzz_1e21_V_per_m2": -16.1, "asymmetry": 0.2, "Vzz_axis": "along a (towards a neighbouring Au)", "isotope": "197Au", "quadrupole_coupling_size_MHz": 213, "highest_NQR_line_MHz": 107}, "Zn1": {"Vzz_1e21_V_per_m2": 1.82, "asymmetry": 0.33, "isotope": "67Zn", "quadrupole_coupling_size_MHz": 5.35, "highest_NQR_line_MHz": 1.57}, "Zn2": {"Vzz_1e21_V_per_m2": 3.36, "asymmetry": 0.09, "isotope": "67Zn", "quadrupole_coupling_size_MHz": 9.91, "highest_NQR_line_MHz": 2.97}}}, "structure": {"cell": {"a": 2.745, "b": 4.232, "c": 26.458}, "sites": [["Cu", "4i", 0, 0, 0.4544], ["Cu", "4j", 0.5, 0, 0.1841], ["Au", "2a", 0, 0, 0], ["Au", "4j", 0.5, 0, 0.3617], ["Zn", "4i", 0, 0, 0.2666], ["Zn", "4j", 0.5, 0, 0.0917]], "relaxed_in": "r²SCAN", "starting_structure": "a calculated one from the Alexandria database"}, "ground_state": {"method": "r²SCAN", "program": "dft", "energy_above_hull_meV_per_atom": 72, "magnetic_order": "none"}, "notes_on_the_results": {"notes": ["In 10²¹ V/m², Vzz comes out as −1.05 (asymmetry 0.32) at Cu1 and −0.31 (asymmetry 0.97) at Cu2. That isn't given as a value, since it changes much with the k-points.", "At Au1, a coarser mesh of k-points changes the gradient by 8%.", "By Löwdin's projections in the DFT code, Au1's d orbitals hold 9.75 electrons, and dxy + dx²−y² − (dxz + dyz)/2 − dz² is +0.02, with z along the axis of Vzz; Au2's d orbitals hold 9.76 electrons, and dxy + dx²−y² − (dxz + dyz)/2 − dz² is +0.03, with z along the axis of Vzz. These counts move charge from anions to cations, so they compare only between sites with like neighbours, and to about 0.03 electron. A positive imbalance makes Vzz more positive, but uneven p orbitals, which aren't counted, often outweigh it.", "The gradient at Au1 and Au2 is less sure than the known error says. Those of linear gold(I) were 11 to 38% too small, and those of square-planar gold(III) up to 1.9 mm/s off, most of all where the measured one is near zero.", "At Zn1 and Zn2, a coarser mesh of k-points may change the gradient by up to a quarter, or by 0.04 × 10²¹ V/m² where it is small.", "Where the asymmetry is near 1, Vzz's sign and axis say little."]}, "run_times": {"this_property": ["r²SCAN single point with electric field gradients (11 atoms, 1,296 k-points): 78 s on 4 vCPUs (Intel Xeon).", "r²SCAN single point with electric field gradients on a coarser k-mesh as a check (11 atoms, 576 k-points): 69 s on 4 vCPUs (Intel Xeon).", "r²SCAN single point (11 atoms, 576 k-points): 2.6 min on 4 vCPUs (Intel Xeon).", "Together these used 20 vCPU-minutes."]}}